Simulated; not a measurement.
{"material": "amorphous Ge₃₀As₅Se₆₅", "nominal_atomic_percent": {"As": 5.0, "Ge": 30.0, "Se": 65.0}, "how_its_cells_were_made": "A learned potential (a NEP) cooled 6 melts of about 100 atoms (starting temperature 1200 K) at 0.7 K/ps, under 0.3 GPa, and another, PET-MAD, annealed them. VASP, in r²SCAN+rVV10 without spin, then relaxed each glass's atoms and volume at 0 K. The melts were cooled under a load, which was chosen to bring six trial glasses near their measured densities. So fast a quench leaves more disorder than a real glass has, and the composition may really crystallise or unmix.", "cell": "Number 6 of 6. One cell's values scatter about the glass's.", "atoms_in_the_cell": {"As": 6, "Ge": 30, "Se": 66}, "structure": {"method": "A learned potential's quench, last relaxed in r²SCAN+rVV10 by our DFT code.", "cubic_cell_side_angstrom": 14.562, "positions_angstrom": {"As": [[4.26, 0.09, 12.06], [9.89, 3.75, 2.18], [10.19, 12.82, 9.17], [6.11, 8.06, 12.26], [9.25, 9.86, 1.54], [10.42, 10.65, 7.8]], "Ge": [[11.47, 10.98, 1.02], [1.47, 14.28, 3.94], [11.28, 2.53, 10.95], [0.65, 7.58, 12.73], [6.82, 2.01, 0.82], [5.23, 11.25, 10.92], [13.57, 14.26, 10.27], [5.75, 2.72, 6.36], [2.13, 13.86, 0.25], [12.38, 2.23, 7.52], [4.5, 13.56, 5.64], [6.79, 8.76, 3.8], [8.89, 1.27, 8.07], [4.98, 4.91, 13.34], [3.48, 8.69, 1.87], [6.76, 0.93, 3.09], [11.65, 6.96, 5.88], [13.64, 9.09, 6.83], [13.97, 4.32, 4.78], [0.45, 9.57, 1.62], [6.51, 6.2, 5.58], [0.64, 1.98, 2.29], [1.52, 7.66, 8.96], [11.59, 12.41, 12.56], [2.37, 13.22, 11.33], [1.16, 6.75, 3.01], [11.7, 4.12, 14.2], [9.01, 13.64, 0.97], [3.67, 5.37, 10.5], [8.65, 9.86, 10.79]], "Se": [[2.69, 5.37, 12.7], [10.45, 9.01, 9.57], [4.45, 13.82, 14.32], [10.89, 5.73, 1.18], [11.65, 4.83, 4.91], [0.92, 12.65, 13.14], [8.91, 14.5, 3.15], [8.35, 13.52, 7.76], [4.67, 4.85, 6.16], [7.97, 0.48, 13.92], [5.28, 10.2, 13.07], [5.04, 13.93, 3.27], [8.61, 10.33, 3.81], [12.72, 8.68, 4.67], [3.81, 7.54, 9.55], [12.79, 11.16, 7.53], [11.31, 2.2, 0.95], [1.07, 1.45, 0.03], [5.6, 11.88, 6.61], [8.47, 8.39, 12.63], [1.8, 9.15, 3.61], [13.2, 12.0, 10.73], [4.03, 1.15, 6.68], [2.32, 9.86, 0.13], [0.78, 5.42, 8.39], [9.18, 12.13, 11.3], [7.32, 2.65, 4.61], [13.96, 4.27, 13.57], [1.44, 9.2, 7.12], [9.42, 7.67, 6.13], [2.56, 3.95, 8.99], [12.75, 1.05, 12.08], [4.71, 2.84, 14.52], [7.09, 2.82, 8.32], [8.08, 11.55, 0.32], [1.29, 0.16, 9.85], [13.54, 11.29, 2.23], [13.69, 5.96, 11.89], [7.97, 4.06, 0.78], [3.02, 11.31, 10.06], [5.96, 6.83, 14.37], [0.09, 8.65, 10.52], [5.84, 4.64, 11.12], [12.43, 3.77, 9.31], [5.45, 9.89, 2.18], [5.79, 8.45, 5.93], [11.37, 13.38, 0.99], [3.27, 6.32, 1.96], [10.3, 2.21, 6.38], [10.3, 4.2, 12.31], [11.92, 10.08, 13.44], [7.17, 6.47, 3.28], [12.79, 7.17, 7.97], [2.49, 1.87, 3.73], [9.36, 1.28, 10.4], [14.24, 4.15, 2.38], [2.1, 13.04, 5.82], [8.39, 5.71, 6.99], [12.67, 14.52, 8.08], [2.14, 12.68, 2.29], [14.03, 7.42, 1.41], [6.01, 13.5, 10.97], [13.82, 0.34, 3.3], [14.37, 2.51, 6.24], [6.64, 9.97, 9.47], [0.93, 6.04, 5.28]]}}, "density": {"method": "The volume that VASP's r²SCAN+rVV10 gave after the learned potential's quench.", "known_error": "It was about 4% under the measured density in 32 chalcogenide glasses and films.", "g_per_cm3": 4.22}, "thermal_conductivity": {"method": "Calculated by the harmonic theory of Allen and Feldman, in r²SCAN+rVV10 without spin, by our plane-wave PAW DFT code. That relaxed the cell's atoms again at its volume, to 0.003 eV/Å, and found its force constants by perturbation theory, at 300 eV and Γ. They were interpolated to 4×4×4 wavevectors, with the long-ranged forces of the Born charges. A mode's diffusivity sums its couplings to the others by the heat flux, and we gave that sum's delta function a Gaussian's standard deviation of 0.4 meV, which is four spacings of the lower half of the modes. The modes have Bose–Einstein statistics, and the structure is frozen at every temperature. Anharmonicity, the long free paths of sound waves, any electrons' heat and a film's interfaces are left out.", "known_error": "It usually reads low, and it failed its check on changes. For about 35 chalcogenide glasses and films at room temperature, it gave a median of about 0.75 of the measured value, and 0.6 to 1.15 for eight in ten. Most bulk selenides read about 0.7, as did Ge₂Sb₂Te₅, the best-measured film, while one laboratory's films and two Te-rich glasses mostly read high. It followed the changes among bulk Ge–Ga–Se glasses, but among like tellurides it did worse than assuming none. Other temperatures are unchecked, and many such glasses soften or crystallise below 600 K.", "cautions": ["Some of these results are doubtful; see the notes after them."], "at_300_k_w_per_m_k": 0.156, "along_x_y_and_z_at_300_k_w_per_m_k": [0.164, 0.158, 0.147], "by_temperature_w_per_m_k": {"100 K": 0.138, "150 K": 0.148, "200 K": 0.152, "250 K": 0.155, "300 K": 0.156, "400 K": 0.158, "500 K": 0.158, "600 K": 0.159}, "notes_on_the_results": {"cautions": ["In this cell, some interpolated modes away from Γ are imaginary, and are left out."]}}, "dielectric_response": {"method": "Perturbation theory in r²SCAN+rVV10 by our DFT code, on one shifted k-point, with the ions' part from the harmonic modes at Γ. One soft mode can dominate that part in a cell.", "known_error": "These weren't checked against measurements, and defect levels in a quenched cell's gap can inflate them. In 99 chalcogenide cells the electronic constant was a median 6% above that of a method in VASP, and the static one 9%. In this cell, the program warned that the k-points may be too few for this response.", "electronic_dielectric_constant": 6.59, "static_dielectric_constant": 9.75, "mean_born_charges_e": {"As": 1.24, "Ge": 2.35, "Se": -1.18}}, "run_times": ["r²SCAN+rVV10 relaxation, perturbation theory with a field and Allen–Feldman sums in our DFT code (102 atoms): 798 s on 16 vCPUs (AMD EPYC)."]}